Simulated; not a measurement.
{"formula": "Ca2YSbO6", "space_group": "R-3", "property": "band gap under pressure", "method": {"name": "r²SCAN, from cells of slightly less and more volume with the shape and atoms relaxed, at 0 K", "program": "dft", "known_error": "In our tests of r²SCAN on nine mostly stiff crystals without moments, the gap's dE/d ln V was on average 1.0 eV from the measured one and its dE/dP 7 meV per GPa, though a soft crystal's error per GPa can be many times that."}, "notes": ["The slopes leave out spin–orbit coupling, which can change them.", "The remaining notes are on the crystal's structure and ground state.", "The gap in r²SCAN is typically 20 to 30% too narrow, by our tests."], "values": {"gap_slope_with_pressure_meV_per_GPa": 64.6, "gap_slope_with_log_volume_eV": -9.08, "least_direct_gap_slope_with_log_volume_eV": -8.43, "hydrostatic_bulk_modulus_GPa": 141}, "structure": {"cell": {"a": 5.765, "c": 13.951}, "sites": [["Ca", "6c", 0, 0, 0.2703], ["Y", "3a", 0, 0, 0], ["Sb", "3b", 0, 0, 0.5], ["O", "18f", 0.0331, 0.416, 0.2506]], "relaxed_in": "r²SCAN", "starting_structure": "a calculated one, made by putting other elements into a structure from the Materials Project or the Crystallography Open Database and relaxing it with the learned potential PET-OMat"}, "ground_state": {"method": "r²SCAN", "program": "dft", "energy_above_hull_meV_per_atom": 26, "band_gap_eV": 4.79, "band_gap_with_spin_orbit_eV": 4.79, "magnetic_order": "none"}, "notes_on_the_results": {"notes": ["With 2% less and more volume (steps of 0.02 in ln V), and the shape and atoms relaxed, the pressure changes by +2.93 and −2.69 GPa, which is a bulk modulus of 141 GPa. Each 1% of volume changes a by 0.27% and c by 0.45%.", "The r²SCAN gap changes by +180 meV when squeezed and by −183 meV when stretched, so dE/d ln V is −9.08 eV and dE/dP is 64.6 meV per GPa.", "The least direct gap changes by +168 meV when squeezed and by −170 meV when stretched, so its dE/d ln V is −8.43 eV and its dE/dP is 60.0 meV per GPa.", "The remaining notes are on the crystal's structure and ground state.", "The crystal lies 26 meV per atom above another structure of this formula, one from our own calculations in space group P2_1/c."]}, "run_times": {"this_property": ["r²SCAN relaxation in a fixed cell, 5 runs (10 atoms, 7×7×7 k-mesh): from 7 s (1 step) to 13 s (4 steps) on 16 vCPUs (AMD EPYC), summing to 48 s.", "r²SCAN single point with band energies, 3 runs (10 atoms, 4×4×4 k-mesh, bands at 44 k-points): 8 to 9 s each on 4 vCPUs (AMD EPYC), summing to 25 s.", "Together these used 14 vCPU-minutes."]}}